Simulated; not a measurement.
{"material": "amorphous B₀.₆Hf₀.₄O₁.₇ on monolayer MoTe₂", "family": "amorphous insulators on monolayer channels", "design": {"channel": "MoTe2", "host": "B", "guest": "Hf", "share": 0.4, "nitrogen": 0}, "what": "one periodic stack of amorphous B₀.₆Hf₀.₄O₁.₇ and monolayer MoTe₂, with two interfaces", "formula": "Hf24Mo12B36H8O106Te24", "method": "A stack is periodic, with one perfect trigonal prismatic sheet of 12 formula units between the two faces of a film of the insulator. The film was melted and quenched alone by the learned potential PET-MAD, with every mass set to 25 u, and four hydrogens on each face, which extra anions balance (two H₂O in an oxide). Restraints kept it within 21 Å, the anions apart, and each hydrogen on an anion near its face. That potential, with D3's dispersion, laid the sheet on the film and set the stack's height. Then r²SCAN+rVV10 relaxed its atoms for up to about eight steps at Γ, and r²SCAN at one other k-point lined up the sheet and the film's middle by the potentials at their atoms. The insulator's edges are medians over 6 cells of the glass alone, which PET-MAD quenched and r²SCAN relaxed. They are from PBE0 with 1/ε∞ of exact exchange, in one snapshot of PET-MAD's zero-point and 300 K vibrations. The sheet is cut from the 2H crystal, as r²SCAN+rVV10 relaxes that. Its edges are the free sheet's in HSE06, each moved as spin–orbit coupling moves r²SCAN's. The code is our DFT code, but for the crystal, the spin–orbit shifts and the glass's ε∞, which are VASP's.", "check_against_measurements": {"summary": "This method failed its check, against 20 barriers for holes by photoemission on MoS₂ and WS₂ of one or more layers. A change of insulator was 1.31 eV off (root mean square), where 0.5 was allowed and predicting no change gives 1.28. The values were 1.0 eV off, and the worst, one each of TiO₂ and ZnO, 2.5 eV. Three changes of channel on silica were 0.95 eV off, against 0.57. Six conduction edges by internal photoemission were from 0.4 eV too low to 1.4 eV too high. These figures are from before hydrogen was tethered to the anions in the melt. The channel's gap, which the barrier for electrons subtracts, is unchecked, as are the density, the permittivity and the bonds.", "properties": {}}, "caveats": ["The barriers rest on the dipoles of the film's faces, which the potential and the assumed amount of hydrogen set, and the standard errors leave that out. The potential feels no long-range field, and nothing keeps a film unpolarised. So a stack's barriers are for the film's middle, between faces whose own can differ by 2 eV. An insulator that is grown on a sheet may meet it quite differently, and its screening of the sheet's gap isn't included.", "A stack has a gap if r²SCAN gives it over 0.3 eV at its one k-point. The others are averaged in, and the mean is unsound if they are the majority.", "By our own rule, a cell is partly crystallised if its cations' strongest Bragg peak is over half a perfect crystal's. Glassy ones have 0.15 to 0.4 of it, and some lie between.", "The hybrid's gaps of these glasses can miss those of real films by about 2 eV either way. Silica's is 9.9 eV against a measured 8.9 (Afanas'ev and Stesmans, 2000).", "The quick quench leaves defects in some films, such as molecules of water, or silicon with under four anions."], "this_stack": {"electron_barrier_ev": 2.353, "hole_barrier_ev": 4.16, "r2scan_gap_at_one_k_point_ev": 1.532}, "mean_of_all_stacks": {"electron_barrier_ev": 2.137, "hole_barrier_ev": 4.378, "percent_with_a_gap": 100.0}, "partly_crystallised": false, "strongest_bragg_peak_of_the_cations": 0.12, "closest_pair_across_without_hydrogen": {"atoms": "Te–O", "angstrom": 3.23}, "hydrogens_on_no_anion": 0, "oxygens_with_two_or_more_hydrogens": 1, "quench_ps": 15.0, "structure_from_learned_potential": {"lattice_angstrom": [[12.271, 0.0, 0.0], [-6.135, 10.627, 0.0], [0.0, 0.0, 26.529]], "sites_fractional": [["Mo", 0.1653, 0.6716, 0.0554], ["Te", 0.8317, 0.3382, 0.9875], ["Te", 0.8323, 0.338, 0.1231], ["Mo", 0.3315, 0.005, 0.0551], ["Te", 0.9981, 0.6697, 0.9876], ["Te", 0.9985, 0.6711, 0.1232], ["Mo", 0.1621, 0.1697, 0.055], ["Te", 0.831, 0.8373, 0.9877], ["Te", 0.8315, 0.8381, 0.1227], ["Mo", 0.3317, 0.5045, 0.0555], ["Te", 0.9971, 0.1712, 0.9869], ["Te", 0.9981, 0.1713, 0.1233], ["Mo", 0.4976, 0.8377, 0.0554], ["Te", 0.1662, 0.5047, 0.9882], ["Te", 0.1648, 0.5048, 0.1228], ["Mo", 0.4986, 0.3378, 0.0555], ["Te", 0.1635, 0.0034, 0.9876], ["Te", 0.1642, 0.0043, 0.1227], ["Mo", 0.6639, 0.6705, 0.0555], ["Te", 0.3302, 0.3362, 0.9882], ["Te", 0.3294, 0.3356, 0.1217], ["Mo", 0.832, 0.0054, 0.0552], ["Te", 0.4975, 0.6709, 0.9878], ["Te", 0.4974, 0.6712, 0.1234], ["Mo", 0.6656, 0.172, 0.0557], ["Te", 0.3315, 0.8379, 0.9874], ["Te", 0.3313, 0.8385, 0.1228], ["Mo", 0.8312, 0.5043, 0.0558], ["Te", 0.4998, 0.1721, 0.9879], ["Te", 0.4978, 0.171, 0.1229], ["Mo", 0.9979, 0.837, 0.0554], ["Te", 0.6648, 0.5038, 0.9878], ["Te", 0.6638, 0.504, 0.1235], ["Mo", 0.9985, 0.3376, 0.0553], ["Te", 0.6646, 0.0048, 0.9877], ["Te", 0.665, 0.0045, 0.1228], ["O", 0.933, 0.8846, 0.5096], ["O", 0.4007, 0.8268, 0.5737], ["O", 0.2876, 0.9465, 0.5735], ["O", 0.9995, 0.8902, 0.7942], ["O", 0.5133, 0.3948, 0.5016], ["Hf", 0.4628, 0.8115, 0.654], ["O", 0.5654, 0.1734, 0.3139], ["B", 0.8072, 0.5424, 0.8433], ["Hf", 0.627, 0.7363, 0.7534], ["O", 0.5556, 0.3408, 0.7484], ["B", 0.5444, 0.9407, 0.3679], ["B", 0.0908, 0.6226, 0.4701], ["O", 0.4824, 0.7145, 0.7152], ["O", 0.8221, 0.9202, 0.792], ["B", 0.4203, 0.0297, 0.4702], ["O", 0.4753, 0.4736, 0.6833], ["O", 0.6897, 0.8173, 0.483], ["O", 0.488, 0.2332, 0.3796], ["O", 0.5423, 0.2839, 0.5662], ["O", 0.0735, 0.1419, 0.6607], ["O", 0.4002, 0.1183, 0.7576], ["O", 0.4332, 0.8902, 0.3429], ["B", 0.0017, 0.6632, 0.5475], ["O", 0.2196, 0.1735, 0.4033], ["Hf", 0.3571, 0.5169, 0.7135], ["O", 0.683, 0.4869, 0.8486], ["O", 0.3206, 0.3811, 0.3335], ["B", 0.3084, 0.4808, 0.3508], ["B", 0.0831, 0.3644, 0.3542], ["Hf", 0.9797, 0.4203, 0.7116], ["O", 0.4329, 0.2726, 0.8372], ["O", 0.0017, 0.3406, 0.4551], ["B", 0.2363, 0.0025, 0.6051], ["B", 0.9298, 0.4409, 0.3236], ["O", 0.8113, 0.5151, 0.7348], ["O", 0.4713, 0.1519, 0.4942], ["B", 0.7652, 0.9581, 0.6277], ["O", 0.838, 0.376, 0.6464], ["B", 0.5432, 0.2659, 0.332], ["O", 0.2549, 0.2223, 0.4921], ["O", 0.0583, 0.6907, 0.5005], ["O", 0.8203, 0.9444, 0.5857], ["O", 0.9645, 0.9273, 0.6814], ["B", 0.188, 0.6524, 0.7068], ["O", 0.0329, 0.1002, 0.7949], ["O", 0.648, 0.2285, 0.8437], ["O", 0.0606, 0.4277, 0.6363], ["O", 0.5578, 0.6116, 0.2587], ["O", 0.4155, 0.4627, 0.8688], ["O", 0.1846, 0.0648, 0.5828], ["O", 0.2095, 0.4056, 0.4613], ["O", 0.5629, 0.5756, 0.6051], ["B", 0.3708, 0.9138, 0.592], ["B", 0.4885, 0.219, 0.7307], ["B", 0.2737, 0.3382, 0.2424], ["O", 0.4593, 0.4152, 0.4211], ["Hf", 0.5124, 0.4938, 0.3148], ["O", 0.3821, 0.338, 0.5758], ["O", 0.9745, 0.3623, 0.3415], ["B", 0.538, 0.9459, 0.77], ["O", 0.8273, 0.192, 0.5667], ["O", 0.2606, 0.4401, 0.2311], ["Hf", 0.8544, 0.0001, 0.3681], ["O", 0.8026, 0.1078, 0.3337], ["O", 0.2613, 0.3681, 0.7608], ["O", 0.3473, 0.0317, 0.43], ["O", 0.798, 0.307, 0.7397], ["Hf", 0.3438, 0.9669, 0.7049], ["O", 0.0086, 0.5644, 0.3123], ["B", 0.7913, 0.6119, 0.7361], ["Hf", 0.3962, 0.0316, 0.3552], ["B", 0.1018, 0.2555, 0.6801], ["O", 0.5081, 0.6917, 0.5522], ["O", 0.9145, 0.0664, 0.4362], ["O", 0.0648, 0.6235, 0.7191], ["O", 0.0047, 0.3873, 0.7851], ["O", 0.0753, 0.5086, 0.8779], ["O", 0.1907, 0.8635, 0.3433], ["O", 0.688, 0.009, 0.5203], ["B", 0.1225, 0.4399, 0.4686], ["O", 0.6545, 0.4757, 0.6501], ["B", 0.8825, 0.3344, 0.4636], ["O", 0.9929, 0.5697, 0.5763], ["B", 0.9604, 0.9739, 0.7941], ["O", 0.5644, 0.3689, 0.307], ["O", 0.8479, 0.0328, 0.666], ["B", 0.6792, 0.7033, 0.4948], ["Hf", 0.5643, 0.7193, 0.4033], ["B", 0.5474, 0.194, 0.5384], ["O", 0.0779, 0.2544, 0.3682], ["O", 0.288, 0.0915, 0.3177], ["O", 0.8038, 0.3821, 0.3231], ["O", 0.1961, 0.4769, 0.3543], ["O", 0.1359, 0.3548, 0.8621], ["Hf", 0.5308, 0.4386, 0.8064], ["O", 0.8918, 0.7268, 0.7163], ["Hf", 0.8122, 0.2755, 0.8157], ["O", 0.4822, 0.5699, 0.78], ["B", 0.7595, 0.9899, 0.7921], ["O", 0.0285, 0.2726, 0.7134], ["B", 0.8636, 0.8159, 0.6958], ["B", 0.4787, 0.3448, 0.5508], ["Hf", 0.1971, 0.2217, 0.5619], ["Hf", 0.9227, 0.3866, 0.5801], ["O", 0.3994, 0.3613, 0.2414], ["O", 0.1463, 0.3622, 0.5727], ["O", 0.0799, 0.6657, 0.8251], ["B", 0.519, 0.4741, 0.4633], ["O", 0.0022, 0.017, 0.3327], ["O", 0.0759, 0.6302, 0.4194], ["Hf", 0.3814, 0.2286, 0.4415], ["O", 0.2418, 0.9958, 0.6559], ["O", 0.9199, 0.2897, 0.8768], ["Hf", 0.4655, 0.1278, 0.8333], ["Hf", 0.5142, 0.8347, 0.5124], ["O", 0.6313, 0.9047, 0.7803], ["O", 0.5803, 0.0561, 0.3899], ["O", 0.8814, 0.6986, 0.3639], ["O", 0.4313, 0.9613, 0.637], ["Hf", 0.0963, 0.2842, 0.7911], ["O", 0.2042, 0.5503, 0.7147], ["O", 0.499, 0.9357, 0.7217], ["Hf", 0.6972, 0.3648, 0.6883], ["Hf", 0.1056, 0.2187, 0.4472], ["B", 0.8846, 0.7704, 0.5308], ["O", 0.7743, 0.8108, 0.3863], ["O", 0.6163, 0.1435, 0.5535], ["B", 0.1463, 0.3955, 0.6201], ["O", 0.7591, 0.6795, 0.5205], ["O", 0.8695, 0.3838, 0.5067], ["Hf", 0.7386, 0.2129, 0.3581], ["B", 0.0425, 0.3815, 0.8738], ["O", 0.4014, 0.6232, 0.6313], ["B", 0.7757, 0.7054, 0.3691], ["O", 0.1778, 0.2267, 0.2563], ["O", 0.0319, 0.1512, 0.5187], ["B", 0.7125, 0.117, 0.5469], ["O", 0.8794, 0.4833, 0.8458], ["O", 0.6965, 0.612, 0.7623], ["O", 0.6219, 0.8881, 0.3713], ["O", 0.4249, 0.5896, 0.357], ["O", 0.501, 0.9886, 0.8078], ["O", 0.8051, 0.1104, 0.7999], ["B", 0.958, 0.0322, 0.6688], ["O", 0.4413, 0.9412, 0.4847], ["O", 0.4547, 0.7376, 0.4495], ["Hf", 0.1742, 0.1629, 0.327], ["B", 0.5629, 0.507, 0.6461], ["O", 0.2123, 0.8781, 0.7562], ["O", 0.6537, 0.6094, 0.3614], ["O", 0.8793, 0.6719, 0.8346], ["O", 0.6392, 0.9068, 0.6331], ["O", 0.9486, 0.7336, 0.5619], ["Hf", 0.0392, 0.6957, 0.3603], ["O", 0.7951, 0.2772, 0.4271], ["B", 0.487, 0.6266, 0.5958], ["O", 0.7427, 0.7869, 0.6944], ["O", 0.2069, 0.361, 0.6581], ["Hf", 0.859, 0.9943, 0.5143], ["O", 0.5856, 0.6044, 0.4647], ["O", 0.1401, 0.5506, 0.4874], ["O", 0.5291, 0.1953, 0.6867], ["O", 0.3567, 0.0237, 0.8885], ["Hf", 0.0457, 0.7588, 0.7718], ["B", 0.0173, 0.5566, 0.8491], ["O", 0.2779, 0.7627, 0.6864], ["H", 0.3404, 0.5154, 0.2254], ["H", 0.4036, 0.2858, 0.2476], ["H", 0.5745, 0.5928, 0.2254], ["H", 0.176, 0.9256, 0.3259], ["H", 0.282, 0.0262, 0.8973], ["H", 0.8302, 0.713, 0.8332], ["H", 0.3747, 0.3798, 0.884], ["H", 0.3463, 0.4745, 0.8579]]}, "structure_after_r2scan": {"lattice_angstrom": [[12.271, 0.0, 0.0], [-6.135, 10.627, 0.0], [0.0, 0.0, 26.529]], "sites_fractional": [["Mo", 0.1399, 0.6564, 0.0584], ["Te", 0.807, 0.3228, 0.9911], ["Te", 0.808, 0.3233, 0.127], ["Mo", 0.3088, 0.9908, 0.0584], ["Te", 0.9734, 0.6546, 0.9901], ["Te", 0.9744, 0.6567, 0.1266], ["Mo", 0.1377, 0.154, 0.058], ["Te", 0.8065, 0.8222, 0.9909], ["Te", 0.8084, 0.8232, 0.126], ["Mo", 0.3078, 0.4903, 0.059], ["Te", 0.9727, 0.1557, 0.9899], ["Te", 0.9737, 0.1552, 0.1269], ["Mo", 0.4741, 0.8227, 0.059], ["Te", 0.1407, 0.4882, 0.9919], ["Te", 0.1393, 0.4897, 0.1262], ["Mo", 0.4754, 0.3234, 0.0593], ["Te", 0.1412, 0.9889, 0.9905], ["Te", 0.1403, 0.9889, 0.1259], ["Mo", 0.6399, 0.6558, 0.0589], ["Te", 0.3078, 0.3227, 0.9915], ["Te", 0.3046, 0.3205, 0.125], ["Mo", 0.8078, 0.9903, 0.0585], ["Te", 0.4739, 0.6566, 0.991], ["Te", 0.4736, 0.6561, 0.127], ["Mo", 0.641, 0.1568, 0.0594], ["Te", 0.3079, 0.8229, 0.9907], ["Te", 0.3069, 0.8232, 0.1263], ["Mo", 0.8079, 0.4901, 0.059], ["Te", 0.477, 0.159, 0.9915], ["Te", 0.474, 0.1563, 0.1273], ["Mo", 0.9743, 0.8215, 0.058], ["Te", 0.6408, 0.4897, 0.9912], ["Te", 0.6414, 0.4903, 0.1271], ["Mo", 0.9731, 0.3209, 0.0588], ["Te", 0.6403, 0.9903, 0.991], ["Te", 0.6412, 0.9895, 0.1267], ["O", 0.9165, 0.869, 0.5035], ["O", 0.4037, 0.8223, 0.5716], ["O", 0.2884, 0.9408, 0.5719], ["O", 0.0116, 0.8966, 0.7902], ["O", 0.4978, 0.3886, 0.5031], ["Hf", 0.4727, 0.8134, 0.6519], ["O", 0.5638, 0.1754, 0.3132], ["B", 0.8257, 0.5505, 0.8405], ["Hf", 0.644, 0.7417, 0.7504], ["O", 0.5711, 0.3431, 0.7477], ["B", 0.5442, 0.9429, 0.3681], ["B", 0.0875, 0.6176, 0.4707], ["O", 0.5006, 0.7175, 0.711], ["O", 0.8327, 0.924, 0.7893], ["B", 0.4173, 0.0329, 0.4681], ["O", 0.4823, 0.4697, 0.6817], ["O", 0.6734, 0.8174, 0.4808], ["O", 0.4837, 0.2307, 0.3795], ["O", 0.5126, 0.2679, 0.5674], ["O", 0.0835, 0.1517, 0.6534], ["O", 0.4085, 0.1234, 0.7586], ["O", 0.4364, 0.8945, 0.3406], ["B", 0.9832, 0.6503, 0.546], ["O", 0.2179, 0.1746, 0.4018], ["Hf", 0.3715, 0.5194, 0.7145], ["O", 0.7012, 0.493, 0.8458], ["O", 0.323, 0.3856, 0.3358], ["B", 0.3114, 0.4843, 0.3546], ["B", 0.0854, 0.3683, 0.3541], ["Hf", 0.9894, 0.4284, 0.712], ["O", 0.4502, 0.2788, 0.8369], ["O", 0.0083, 0.3422, 0.4508], ["B", 0.2405, 0.0009, 0.6032], ["B", 0.9306, 0.4429, 0.3229], ["O", 0.8292, 0.5212, 0.7265], ["O", 0.4695, 0.1542, 0.4917], ["B", 0.7728, 0.9625, 0.623], ["O", 0.8518, 0.3642, 0.6482], ["B", 0.5393, 0.266, 0.3318], ["O", 0.2432, 0.209, 0.4925], ["O", 0.0471, 0.6801, 0.5003], ["O", 0.8217, 0.9433, 0.5805], ["O", 0.9791, 0.9369, 0.6771], ["B", 0.2055, 0.659, 0.7072], ["O", 0.0416, 0.105, 0.7914], ["O", 0.6573, 0.2282, 0.846], ["O", 0.0848, 0.4634, 0.6384], ["O", 0.6017, 0.6401, 0.2736], ["O", 0.4398, 0.4766, 0.868], ["O", 0.1827, 0.0578, 0.5805], ["O", 0.2126, 0.402, 0.4655], ["O", 0.569, 0.5614, 0.6024], ["B", 0.3742, 0.911, 0.5901], ["B", 0.4999, 0.221, 0.7319], ["B", 0.2855, 0.3659, 0.2453], ["O", 0.4564, 0.4131, 0.4213], ["Hf", 0.5201, 0.5028, 0.3216], ["O", 0.3611, 0.3349, 0.5754], ["O", 0.9789, 0.3656, 0.338], ["B", 0.5508, 0.951, 0.767], ["O", 0.8208, 0.1916, 0.5695], ["O", 0.256, 0.4588, 0.2394], ["Hf", 0.8581, 0.004, 0.3632], ["O", 0.7983, 0.1086, 0.3314], ["O", 0.2734, 0.3684, 0.7587], ["O", 0.3418, 0.0295, 0.4287], ["O", 0.8057, 0.3122, 0.7426], ["Hf", 0.3611, 0.9779, 0.7026], ["O", 0.0073, 0.5682, 0.3131], ["B", 0.8086, 0.6178, 0.7303], ["Hf", 0.394, 0.0318, 0.3538], ["B", 0.1116, 0.264, 0.6756], ["O", 0.5423, 0.6952, 0.5473], ["O", 0.914, 0.064, 0.4324], ["O", 0.0827, 0.6308, 0.7196], ["O", 0.0167, 0.3904, 0.7832], ["O", 0.0951, 0.518, 0.8739], ["O", 0.1917, 0.8645, 0.3427], ["O", 0.6874, 0.0176, 0.5177], ["B", 0.1266, 0.4391, 0.4686], ["O", 0.6558, 0.459, 0.6482], ["B", 0.8879, 0.3313, 0.4617], ["O", 0.9764, 0.5582, 0.5756], ["B", 0.9709, 0.9788, 0.7908], ["O", 0.56, 0.3702, 0.3082], ["O", 0.8593, 0.0389, 0.66], ["B", 0.6352, 0.6969, 0.5103], ["Hf", 0.5704, 0.7254, 0.4086], ["B", 0.5371, 0.1923, 0.5379], ["O", 0.0783, 0.2566, 0.3673], ["O", 0.2874, 0.0924, 0.3167], ["O", 0.8041, 0.383, 0.3228], ["O", 0.1986, 0.4802, 0.3586], ["O", 0.1492, 0.3591, 0.8594], ["Hf", 0.5469, 0.442, 0.8059], ["O", 0.9097, 0.7353, 0.712], ["Hf", 0.8214, 0.2784, 0.8182], ["O", 0.4983, 0.5747, 0.7777], ["B", 0.7699, 0.9939, 0.7906], ["O", 0.0394, 0.2784, 0.7099], ["B", 0.8797, 0.8236, 0.6921], ["B", 0.457, 0.3365, 0.5511], ["Hf", 0.1794, 0.2088, 0.5624], ["Hf", 0.9396, 0.383, 0.5793], ["O", 0.4164, 0.4058, 0.2438], ["O", 0.1116, 0.3507, 0.5749], ["O", 0.098, 0.6777, 0.8237], ["B", 0.5054, 0.4717, 0.4655], ["O", 0.0063, 0.0261, 0.3276], ["O", 0.0782, 0.6287, 0.4197], ["Hf", 0.3757, 0.2278, 0.4411], ["O", 0.2538, 0.0017, 0.6539], ["O", 0.9356, 0.3007, 0.8767], ["Hf", 0.4738, 0.1286, 0.834], ["Hf", 0.5144, 0.8447, 0.5087], ["O", 0.6428, 0.909, 0.7771], ["O", 0.5777, 0.0581, 0.3906], ["O", 0.8859, 0.7018, 0.3686], ["O", 0.4404, 0.9632, 0.6334], ["Hf", 0.1088, 0.2892, 0.7895], ["O", 0.2267, 0.5613, 0.7176], ["O", 0.5119, 0.9397, 0.7185], ["Hf", 0.7092, 0.3571, 0.6874], ["Hf", 0.103, 0.216, 0.4461], ["B", 0.8602, 0.758, 0.5295], ["O", 0.7783, 0.8176, 0.3826], ["O", 0.6145, 0.1513, 0.5524], ["B", 0.1481, 0.4081, 0.6203], ["O", 0.7323, 0.682, 0.529], ["O", 0.8778, 0.3759, 0.5063], ["Hf", 0.7353, 0.2124, 0.3572], ["B", 0.059, 0.3901, 0.8724], ["O", 0.4235, 0.6332, 0.6242], ["B", 0.779, 0.7075, 0.3733], ["O", 0.1992, 0.2462, 0.2554], ["O", 0.022, 0.1456, 0.517], ["B", 0.7101, 0.1223, 0.5464], ["O", 0.8978, 0.4917, 0.8419], ["O", 0.713, 0.6158, 0.7568], ["O", 0.6202, 0.8904, 0.3741], ["O", 0.4279, 0.5915, 0.3626], ["O", 0.514, 0.9954, 0.8042], ["O", 0.8144, 0.1134, 0.8004], ["B", 0.9693, 0.0389, 0.6634], ["O", 0.4396, 0.9457, 0.4842], ["O", 0.447, 0.7404, 0.4493], ["Hf", 0.1807, 0.1714, 0.3245], ["B", 0.5681, 0.4952, 0.6448], ["O", 0.2287, 0.8855, 0.7536], ["O", 0.6579, 0.6073, 0.3727], ["O", 0.8956, 0.6795, 0.8316], ["O", 0.6475, 0.9121, 0.63], ["O", 0.9257, 0.717, 0.5585], ["Hf", 0.042, 0.6979, 0.3617], ["O", 0.7991, 0.2765, 0.4257], ["B", 0.5073, 0.6257, 0.5929], ["O", 0.7587, 0.7944, 0.691], ["O", 0.2154, 0.3714, 0.6536], ["Hf", 0.8513, 0.9852, 0.5079], ["O", 0.5625, 0.5986, 0.47], ["O", 0.1396, 0.5476, 0.4883], ["O", 0.5359, 0.1889, 0.688], ["O", 0.3565, 0.0161, 0.884], ["Hf", 0.0627, 0.7676, 0.7698], ["B", 0.0362, 0.5661, 0.8464], ["O", 0.2919, 0.7676, 0.6843], ["H", 0.3244, 0.5375, 0.2272], ["H", 0.4291, 0.3341, 0.2429], ["H", 0.6024, 0.6314, 0.2376], ["H", 0.1753, 0.9255, 0.3252], ["H", 0.2844, 0.0101, 0.9008], ["H", 0.8471, 0.7214, 0.8316], ["H", 0.4007, 0.4024, 0.8894], ["H", 0.3713, 0.4902, 0.8581]]}, "definitions": "The barrier for holes is the channel's valence edge less the insulator's, and that for electrons is the insulator's conduction edge less the channel's. By our own rule, the glass's valence edge passes over one filled level for every 20 anions, which in oxides usually puts it 0.2 to 0.7 eV under the highest, and with nitrogen can put it further. Its conduction edge passes over up to as many empty levels that are spread over fewer than ten atoms.", "run_times": ["r²SCAN and HSE06 on the channel in our DFT code, 2 runs (3 to 12 atoms): 17 to 235 s each on 16 vCPUs (AMD EPYC, Intel Xeon).", "melt, quench and vibrations of the glass with PET-MAD, 6 runs (116 atoms): 936 to 1,379 s each on 4 vCPUs (Intel Xeon).", "r²SCAN relaxation of the glass in our DFT code, 6 runs (116 atoms): 225 to 926 s each on 16 vCPUs (AMD EPYC).", "levels of the glass in our DFT code, once with HSE06 and twice with dielectric-dependent PBE0, 6 runs (116 atoms): 407 to 708 s each on 16 vCPUs (AMD EPYC, Intel Xeon).", "melt and quench of the film with PET-MAD, 16 runs (174 atoms): 967 to 1,529 s each on 4 vCPUs (Intel Xeon).", "relaxation of the sheet on the film with PET-MAD and D3, 16 runs (210 atoms): 500 to 803 s each on 4 vCPUs (AMD EPYC).", "r²SCAN+rVV10 relaxation of the stack in our DFT code, 16 runs (210 atoms): 131 to 244 s each on 16 vCPUs (AMD EPYC)."]}